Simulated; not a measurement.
{"formula": "Pb4Sb6S13", "space_group": "C2/m", "property": "relaxed structure and formation energy", "method": {"name": "r²SCAN+rVV10", "program": "dft", "known_error": "On layered crystals in our tests, it missed measured formation enthalpies by 0.08 eV per atom and volumes by 1.9% on average. Its competing phases and elements may have used any of our builds. Put on one zero, their energies agreed within 0.13 meV per atom in nine of ten, but about one magnetic run in fifty ended in another state."}, "notes": ["A learned potential took the relaxation's first steps, and DFT finished it. No distortion of lower symmetry was looked for, except any that an order of spins or orbitals brings, so the crystal may be unstable against one.", "The values with spin–orbit coupling rest on a further run, with no atom moved. All the others leave it out. In our tests on four compounds of Pb, formation energies lay 0.12 eV per atom below measured enthalpies on average without the coupling, and 0.03 below with it.", "The hull is built from a list of measured and predicted phases of these elements, in the same method. Most of those were relaxed by a learned potential and then loosely by DFT, which in a few left the potential's cell as it was.", "Without spin–orbit coupling, which lowers free atoms of Tl, Pb, Bi and Po, the cohesive energy is too high.", "A label such as Pb1 counts that element's sites, in the structure's order.", "The formation energy is relative to fcc Pb, rhombohedral Sb and orthorhombic S₈.", "Without spin–orbit coupling, a narrow gap in r²SCAN+rVV10 of a compound of Sb, Te, Hg or Tl can be too wide as well as too narrow."], "values": {"formation_energy_eV_per_atom": -0.446, "energy_above_hull_meV_per_atom": 7, "cohesive_energy_eV_per_atom": 3.45, "band_gap_eV": 1.13, "gap_is_direct": true, "least_direct_gap_eV": 1.13, "density_g_per_cm3": 5.77, "volume_Å3_per_atom": 24.71, "magnetic_order": "none", "formation_energy_with_spin_orbit_eV_per_atom": -0.397, "band_gap_with_spin_orbit_eV": 1.06, "least_direct_gap_with_spin_orbit_eV": 1.06, "dimensions_of_bonding": 2, "is_polar": false, "nearest_neighbours_Å": {"Sb–S": 2.42, "Pb–S": 2.77}, "neighbours": {"Pb1 and Pb2": "7 S at 2.77 to 3.31 Å", "Pb3 and Pb4": "8 S at 2.83 to 3.40 Å", "Sb1": "6 S (3 at 2.53 to 2.57 and 3 at 3.00 to 3.16 Å) [1 more S at 3.58 Å]", "Sb2 and Sb3": "5 S (3 at 2.42 to 2.59 and 2 at 3.08 to 3.13 Å) [more S from 3.62 Å]", "Sb4 and Sb6": "5 S at 2.45 to 2.79 Å", "Sb5": "5 S (1 at 2.44, 2 at 2.61 and 2 at 2.96 Å)", "S1": "2 Sb at 2.61 Å (97° apart) and 2 Pb at 2.92 and 3.31 Å", "S2": "4 Sb (2 at 2.74 and 2 at 3.13 Å) and 1 Pb at 2.80 Å", "S3": "1 Pb at 2.77 Å and 4 Sb (2 at 2.79 and 2 at 3.08 Å)", "S4": "4 Sb (2 at 2.78 and 2 at 2.96 Å) and 1 Pb at 2.83 Å", "S5": "3 Sb (1 at 2.53 and 2 at 2.73 Å) and 1 Pb at 3.26 Å", "S6": "2 Sb at 2.58 Å (99° apart) and 2 Pb at 3.30 Å", "S7": "2 Sb at 2.59 Å (98° apart) and 3 Pb (1 at 3.23 and 2 at 3.34 Å)", "S8": "1 Sb at 2.42 Å and 3 Pb (2 at 2.83 and 1 at 3.40 Å)", "S9": "3 Sb (2 at 2.57 and 1 at 3.16 Å, the nearest two 99° apart) and 2 Pb at 3.22 Å", "S10": "3 Sb (1 at 2.45 and 2 at 3.00 Å) and 2 Pb at 2.93 Å", "S11, S12 and S13": "1 Sb at 2.44 to 2.47 Å and 4 Pb at 2.88 to 3.05 Å"}, "shortest_distances_of_other_pairs_Å": {"Sb–Sb": 3.61, "Pb–Sb": 3.9, "Pb–Pb": 3.93}, "lowest_mixture_of_other_formulas": [{"formula": "Pb5Sb8S17", "space_group": "C2/c", "share_of_atoms": 0.913, "formation_energy_eV_per_atom": -0.448, "structure_is_from": "the Materials Project"}, {"formula": "Pb5Sb4S11", "space_group": "P2_1/c", "share_of_atoms": 0.087, "formation_energy_eV_per_atom": -0.51, "structure_is_from": "the Materials Project"}], "energy_above_that_mixture_meV_per_atom": 7}, "measured": ["Measured: density 5.7 g/cm³ (robinsonite, monoclinic, X-ray density).", "Measured on Sb6Pb4S13 (P1): volume 25.01 Å³/atom (diffraction)."], "structure": {"cell": {"a": 33.232, "b": 3.926, "c": 23.794, "beta": 132.92}, "sites": [["Pb", "4i", 0.0199, 0, 0.2511], ["Pb", "4i", 0.1337, 0, 0.9894], ["Pb", "4i", 0.1659, 0, 0.4869], ["Pb", "4i", 0.1947, 0, 0.7016], ["Sb", "4i", 0.195, 0, 0.8857], ["Sb", "4i", 0.3357, 0, 0.6743], ["Sb", "4i", 0.3551, 0, 0.851], ["Sb", "4i", 0.4211, 0, 0.3118], ["Sb", "4i", 0.4396, 0, 0.5032], ["Sb", "4i", 0.4922, 0, 0.9093], ["S", "4i", 0.0516, 0, 0.4164], ["S", "4i", 0.0619, 0, 0.013], ["S", "4i", 0.0749, 0, 0.2014], ["S", "4i", 0.0792, 0, 0.6057], ["S", "4i", 0.0914, 0, 0.7786], ["S", "4i", 0.2035, 0, 0.2415], ["S", "4i", 0.2235, 0, 0.4196], ["S", "4i", 0.3065, 0, 0.8934], ["S", "4i", 0.3133, 0, 0.0527], ["S", "4i", 0.3208, 0, 0.2234], ["S", "4i", 0.34, 0, 0.4209], ["S", "4i", 0.3894, 0, 0.6371], ["S", "4i", 0.4563, 0, 0.1303]], "relaxed_in": "r²SCAN+rVV10", "before_relaxation": {"source": "a calculated one from the Open Quantum Materials Database", "space_group": "C2/m", "cell": {"a": 33.857, "b": 3.958, "c": 24.081, "beta": 133.16}, "sites": [["Pb", "4i", 0.0215, 0, 0.2512], ["Pb", "4i", 0.1322, 0, 0.9883], ["Pb", "4i", 0.165, 0, 0.4871], ["Pb", "4i", 0.1942, 0, 0.7025], ["Sb", "4i", 0.1935, 0, 0.8853], ["Sb", "4i", 0.3362, 0, 0.6744], ["Sb", "4i", 0.3549, 0, 0.8523], ["Sb", "4i", 0.4205, 0, 0.3118], ["Sb", "4i", 0.4378, 0, 0.5016], ["Sb", "4i", 0.4922, 0, 0.9094], ["S", "4i", 0.0524, 0, 0.4172], ["S", "4i", 0.0614, 0, 0.013], ["S", "4i", 0.0758, 0, 0.2017], ["S", "4i", 0.08, 0, 0.6059], ["S", "4i", 0.0906, 0, 0.7768], ["S", "4i", 0.2032, 0, 0.2404], ["S", "4i", 0.2228, 0, 0.4195], ["S", "4i", 0.3071, 0, 0.8952], ["S", "4i", 0.3132, 0, 0.0514], ["S", "4i", 0.3206, 0, 0.2218], ["S", "4i", 0.3389, 0, 0.4194], ["S", "4i", 0.3892, 0, 0.6368], ["S", "4i", 0.4575, 0, 0.131]]}}, "notes_on_the_results": {"notes": ["Through its 7 to 8 S, each Pb shares faces with 1 to 3 Pb and 0 to 1 Sb, edges with 1 to 3 Pb and 4 to 5 Sb, and corners with 4 Pb and 2 to 5 Sb. Through its 5 to 6 S, each Sb shares a face with 0 to 1 Pb, edges with 2 to 5 Pb and 3 to 6 Sb, and corners with 0 to 7 Pb and 0 to 4 Sb (Sb–S–Sb 170 to 172°).", "The strongest bonds, judged by their lengths, form layers, and the shortest contact between those is Sb–S at 3.16 Å.", "Another structure of this formula, one from the Materials Project in space group P1, lies 5 meV per atom above the crystal, which counts as a tie, and has nearly the same volume.", "No moments survive from a start with parallel spins.", "The band gap is direct, at the zone-boundary point k = (1, 0, −0.5). Here k is in the reciprocal axes of the conventional cell."]}, "run_times": {"relaxation_and_ground_state": ["The learned potential PET-MAD, first guess at the structure, which DFT may not use (46 atoms): 13 s on 4 vCPUs (AMD EPYC).", "r²SCAN+rVV10 single point (46 atoms, 12 k-points, spin-polarised): 21 s on 16 vCPUs (AMD EPYC).", "r²SCAN+rVV10 single point (46 atoms, 5 k-points): 19 s on 4 vCPUs (AMD EPYC).", "r²SCAN+rVV10 relaxation, 2 runs (46 atoms): 26 s (12 k-points, 9 steps) and 34 s (40 k-points, 2 steps) on 16 vCPUs (AMD EPYC).", "r²SCAN+rVV10 single point with band energies, 2 runs (46 atoms, 12 k-points): 28 s (bands at 22 k-points) and 29 s (bands at 46 k-points) on 16 vCPUs (AMD EPYC).", "r²SCAN+rVV10+SOC single point with band energies (46 atoms, 5 k-points, bands at 9 k-points): 28 s on 16 vCPUs (AMD EPYC).", "Together these used 46 vCPU-minutes."]}}